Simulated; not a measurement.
{"film": "amorphous In–Zn oxide (In:Zn = 2:1)", "atoms_in_a_cell": {"In": 48, "Zn": 24, "O": 96}, "method": "Plane-wave PAW calculations in our DFT code, on periodic amorphous cells of about 72 metal atoms, which a learned potential quenched and r²SCAN relaxed. The other methods are single points there, and the nuclei are at rest. DD-PBE0 has 1/ε∞ of exact exchange, and HISS is a double range-separated hybrid. DD-RSH-CAM has Thomas and Fermi's range here, counting the d shells, which isn't fitted to ε(q) as the published method's is. In the gaps that share is 0.246 and that range 1.28 Å⁻¹, while for ε∞ DD-PBE0's share is 1.11 over r²SCAN's ε∞ of the cell. The structures are from the one k-point (¼, ¼, ¼), and the levels and masses from a 2×2×2 mesh that includes Γ. Permittivities are by perturbation theory, with the field on a shifted 2×2×2 mesh. The middle of the smooth cutoff is at 540 eV, or 510 in the hybrids and 570 in TASK, and the ageing's trials were at 330.", "film's_making": "The film is modelled by 8 cubic, periodic and stoichiometric cells of 168 atoms, with no surface and no hydrogen of their own. A learned potential cooled each from a melt, at 30 K/ps from 1,900 to 700 K, at no pressure. Most compositions were cooled more slowly, but those like this one then tend to crystallise. r²SCAN relaxed the cells to zero pressure, though a cube keeps a shear stress of about 1 GPa, and aged them: it put a vacancy (neutral, and +2) or a proton at each O, or a hydride beside each metal atom, relaxed, undid that and relaxed again, and kept any form that was over 0.04 eV lower with no O–O or metal–metal bond. A wider search can still find lower ones. A sputtered or ALD film isn't made so, and its structure may differ.", "definitions": "The gap is from the highest filled level to the lowest empty one. The former is a localised tail state, so it isn't a Tauc gap. An edge's zero is the electrostatic potential within 0.5 Å of the O nuclei, less the free atom's, as a mean. It depends on the PAW datasets, so only changes between films in one method mean anything. Those aren't band offsets, since the zero moves with O's neighbours, as a core level does. The mass is the mean of three at the conduction band's minimum, with no carriers. The ions' part is harmonic and at fixed strain, and one soft mode can raise it greatly, so a film's is its cells' median. A metal atom is bonded to each O within 2.65 Å for In, 2.4 for Ga and 2.5 for Zn. The number of atoms that a state is spread over is the inverse of the sum of their shares' squares. Bragg strength is the mean of the three largest |⟨exp(ik·r)⟩|², and crystal-like atoms are counted by Steinhardt's q₆, each for the more ordered of the cations and the anions. A cell that passed 0.35 or 25% was dropped.", "known_errors": "In one cell of InGaZnO₄, Γ alone gave gaps within 0.05 eV (1.1%) of this mesh's in r²SCAN, TASK, HSE06, PBE0, DD-RSH-CAM and G₀W₀, and finer meshes raised r²SCAN's ε∞ by 0.4%. G₀W₀'s gap there, at Γ, was 21% wider from HSE06 than from r²SCAN. Before any ageing, eight cells of InGaZnO₄ that were three times as large had mean gaps at Γ 11 ± 4% narrower in r²SCAN and 7 ± 2% in HSE06 than eight of this size (with standard errors). So the gap isn't converged in size, probably since a larger cell holds a deeper tail state. In r²SCAN those cells were 1.3 ± 0.8% denser, and their mean bonds 0.1 to 0.2% longer. For ten cells drawn at random across the films, r²SCAN in VASP (at 600 eV, with its own PAW datasets) gave gaps at Γ 1.2 to 2.7% narrower than our DFT code's, and pressures of 0.8 to 1.1 GPa, which our DFT code's stiffnesses turn into 0.8 to 1.2% more volume. With harder datasets, at 750 eV and Γ alone, one of them had −0.6 GPa.", "lab_check": "Against measured films, r²SCAN's densities of InGaZnO₄, In₂O₃ and Ga₂O₃ were 2.3% off and the peaks of six bond lengths 0.9% (root mean squares), within our bars of 5 and 2%. Ten measured gaps, of eight compositions from In:Ga:Zn 1:0:1 to Ga₂O₃, were compared with the nearest of ours. On average HSE06's were 21% too narrow, which misses our bar of 15%, r²SCAN's 56%, TASK's 25% and those of G₀W₀ on r²SCAN 6%, while HISS's were 8% too wide, DD-PBE0's 9% and DD-RSH-CAM's 34%. A measured gap is an extrapolated onset, which leaves out the tail states that set these. HSE06's changes with composition were off by 18% of the measured changes (0.14 eV), within our bar of 50%. With no bar set, for InGaZnO₄ and Ga₂O₃ the root of DD-PBE0's ε∞ was 3 to 5% under the refractive index at 620 to 980 nm, and that ε∞ with the ions' part was 1 and 10% over the static permittivity. The masses and edges weren't checked.", "cell": 5, "structure_in_r²SCAN": {"cube's_side_Å": 12.9793, "positions_Å": ["In 8.534 8.419 10.315", "In 10.329 8.628 0.580", "In 0.393 3.174 1.934", "In 5.532 4.575 12.034", "In 11.578 3.543 9.731", "In 1.496 2.083 4.776", "In 11.150 6.631 8.688", "In 5.234 5.625 2.862", "In 9.252 5.465 11.418", "In 9.114 1.966 7.242", "In 9.782 11.530 12.043", "In 10.303 5.112 6.006", "In 2.476 9.798 9.080", "In 4.249 12.346 9.144", "In 4.437 1.561 12.021", "In 1.504 12.145 6.740", "In 2.723 4.943 1.039", "In 4.891 7.511 9.855", "In 9.519 1.467 10.425", "In 9.145 11.255 8.836", "In 5.644 12.327 1.753", "In 10.861 5.867 2.176", "In 2.314 10.498 2.017", "In 0.429 5.677 4.454", "In 7.599 0.921 3.868", "In 5.114 9.069 2.915", "In 6.424 9.681 8.223", "In 4.307 7.669 0.502", "In 12.557 11.000 0.445", "In 5.604 6.928 5.976", "In 2.017 2.077 8.673", "In 12.531 5.870 12.275", "In 7.445 1.588 0.260", "In 10.923 2.635 3.986", "In 12.595 12.281 9.633", "In 4.076 10.268 6.109", "In 10.109 9.141 6.524", "In 7.481 10.133 4.548", "In 12.048 9.293 3.730", "In 10.079 12.552 5.296", "In 8.340 7.074 3.898", "In 1.686 2.684 11.784", "In 4.036 4.367 8.878", "In 9.670 12.057 2.245", "In 3.726 4.147 5.689", "In 6.219 1.886 9.448", "In 12.322 8.926 10.390", "In 4.310 2.097 2.785", "Zn 2.609 8.191 4.266", "Zn 10.358 3.235 0.410", "Zn 1.353 6.547 9.409", "Zn 7.303 4.341 5.450", "Zn 1.956 0.552 1.257", "Zn 3.433 12.388 4.094", "Zn 6.807 12.501 7.031", "Zn 2.796 7.064 7.040", "Zn 7.162 9.948 0.786", "Zn 6.937 11.899 11.034", "Zn 8.192 4.052 2.672", "Zn 0.491 8.610 6.759", "Zn 8.115 7.092 7.604", "Zn 12.880 12.745 3.485", "Zn 12.097 1.378 7.274", "Zn 7.997 4.475 8.862", "Zn 4.502 10.255 12.081", "Zn 1.901 8.402 12.202", "Zn 0.598 4.250 7.177", "Zn 4.270 1.208 6.438", "Zn 7.668 6.782 0.747", "Zn 1.945 11.851 11.722", "Zn 12.038 0.900 12.549", "Zn 0.704 7.366 1.913", "O 4.107 5.655 7.135", "O 2.631 0.607 12.339", "O 12.767 1.785 3.562", "O 0.030 7.693 8.439", "O 2.938 7.765 8.907", "O 6.477 10.595 2.668", "O 5.445 0.243 10.621", "O 5.451 5.054 4.917", "O 4.008 9.686 1.110", "O 11.344 9.903 12.028", "O 8.555 3.100 1.058", "O 3.935 8.201 5.840", "O 3.620 12.332 6.035", "O 1.795 4.834 8.678", "O 10.176 7.007 6.864", "O 7.347 5.536 12.262", "O 6.434 8.838 10.253", "O 12.029 9.342 5.765", "O 9.544 5.220 3.916", "O 4.558 5.590 10.483", "O 9.304 7.335 1.945", "O 10.504 12.356 10.085", "O 12.108 7.044 3.512", "O 6.268 10.677 6.192", "O 7.726 0.122 1.756", "O 0.601 10.406 9.745", "O 0.494 1.802 0.410", "O 8.348 0.289 11.784", "O 9.737 1.038 3.428", "O 3.845 8.431 11.560", "O 0.059 12.442 11.636", "O 0.436 2.435 10.076", "O 3.959 7.310 2.955", "O 2.291 12.946 8.605", "O 10.944 12.515 0.558", "O 11.736 4.713 7.822", "O 11.341 11.653 3.847", "O 0.773 12.016 1.881", "O 0.636 7.395 11.112", "O 8.539 11.802 4.054", "O 7.674 6.271 5.867", "O 9.176 7.581 12.102", "O 5.505 0.510 3.633", "O 3.875 4.120 2.725", "O 6.027 11.258 12.734", "O 11.467 5.520 10.491", "O 1.393 12.886 4.779", "O 8.115 1.237 8.912", "O 10.730 1.525 5.909", "O 1.410 7.190 5.623", "O 8.720 6.322 9.345", "O 6.334 8.210 1.037", "O 3.487 12.366 2.145", "O 11.908 4.244 5.043", "O 7.229 5.759 2.524", "O 9.276 3.700 10.165", "O 1.654 4.234 5.391", "O 3.567 10.210 3.985", "O 9.013 10.454 0.797", "O 3.344 11.054 10.654", "O 11.511 9.814 1.853", "O 10.583 5.138 0.056", "O 4.389 10.401 8.254", "O 10.815 1.896 8.666", "O 3.441 2.535 10.179", "O 9.204 8.896 4.646", "O 8.480 9.106 7.997", "O 6.077 7.595 7.910", "O 1.899 10.075 6.997", "O 5.397 0.648 7.852", "O 7.073 11.612 8.801", "O 8.710 3.978 6.916", "O 6.298 2.638 11.604", "O 3.590 2.858 7.427", "O 6.191 3.816 8.743", "O 3.538 3.434 12.706", "O 1.043 5.147 2.485", "O 2.199 2.023 2.557", "O 10.550 8.535 9.481", "O 12.621 12.520 7.619", "O 1.488 10.187 12.905", "O 4.764 5.679 0.678", "O 8.045 0.602 6.025", "O 6.481 8.210 4.320", "O 0.935 4.425 12.796", "O 8.510 10.535 10.753", "O 12.080 7.227 0.786", "O 0.797 2.213 6.918", "O 1.182 8.959 3.040", "O 7.416 3.004 4.090", "O 2.209 7.046 0.647", "O 11.315 3.709 2.145", "O 3.657 2.165 4.884", "O 9.893 11.234 6.923", "O 10.932 2.265 11.778", "O 5.364 1.368 0.955"], "greatest_shear_stress_from_being_held_cubic_GPa": 2.3}, "network_in_r²SCAN": {"percent_of_atoms_by_their_number_of_bonds": {"In": {"4": 2, "5": 44, "6": 54}, "Zn": {"4": 71, "5": 29}, "O": {"3": 20, "4": 77, "5": 3}}, "bonds'_quartiles_Å": {"In–O": [2.117, 2.16, 2.226], "Zn–O": [1.957, 2.007, 2.066]}, "percent_of_linked_polyhedra_that_share": {"a corner": 75, "an edge": 23, "a face": 1}, "radius_of_a_cell's_widest_void_to_the_nuclei_Å": 2.5, "Bragg_strength": 0.21, "percent_of_crystal-like_atoms": 6, "mean_Bader_charges_e": {"In": 1.92, "Zn": 1.3, "O": -1.28}}, "edge_states_in_HSE06": {"highest_filled": {"atoms_that_it_is_spread_over": 14, "percent_on": {"In": 3, "Zn": 14, "O": 83}}, "lowest_empty": {"atoms_that_it_is_spread_over": 155, "percent_on": {"In": 36, "Zn": 13, "O": 50}}}, "warnings_on_these_values": ["permittivities: soft_polar_mode"], "values": {"gap, in eV": {"r²SCAN": 0.92, "TASK": 1.78, "HSE06": 1.98, "HISS": 2.87, "DD-PBE0": 2.63, "DD-RSH-CAM": 3.44, "G₀W₀ on r²SCAN": 2.26}, "valence edge against a reference at the O atoms, in eV": {"r²SCAN": -10.25, "TASK": -10.75, "HSE06": -11.06, "HISS": -12.07, "DD-PBE0": -11.45, "DD-RSH-CAM": -12.29}, "conduction edge against a reference at the O atoms, in eV": {"r²SCAN": -9.33, "TASK": -8.97, "HSE06": -9.08, "HISS": -9.21, "DD-PBE0": -8.82, "DD-RSH-CAM": -8.86}, "electron's effective mass, in m₀": {"r²SCAN": 0.19, "TASK": 0.243, "HSE06": 0.219}, "optical permittivity ε∞": {"r²SCAN": 4.56, "DD-PBE0": 4.1}, "ions' part of the static permittivity": {"r²SCAN": 10.8}, "density, in g/cm³": {"r²SCAN": 6.54}, "mean In–O bond, in Å": {"r²SCAN": 2.18}, "mean Zn–O bond, in Å": {"r²SCAN": 2.025}, "mean number of bonds of In": {"r²SCAN": 5.52}, "mean number of bonds of Zn": {"r²SCAN": 4.29}, "mean number of bonds of O": {"r²SCAN": 3.83}}, "ageing_in_r²SCAN": {"trials": 360, "of_which_lowered_the_cell": 0, "lower_forms_taken": 0, "each_cell's_fall_in_energy_eV": [0.0], "like_trials_afterwards_at_random_sites": 24, "falls_of_over_0.04_eV_in_those": []}, "note_on_the_runs": "A run of the ageing, or of its test, holds dozens to hundreds of relaxations, of which only the longest gives the steps and atoms below. A figure in a warning there is one run's.", "run_times": ["anneals by molecular dynamics, and relaxations with a learned potential, and not DFT, 3 runs (168 atoms): 133 to 967 s each on one shared H100.", "r²SCAN relaxation of the atoms and the volume, in our DFT code (168 atoms): 9 s on one H200.", "r²SCAN relaxations that age the cell, in our DFT code (169 atoms): 1,095 s on one H200.", "permittivities by perturbation theory, in r²SCAN and then DD-PBE0, in our DFT code (168 atoms): 170 s on one H200.", "single points in r²SCAN, TASK, HSE06, HISS, DD-PBE0, DD-RSH-CAM, with the search for lower states, in our DFT code (168 atoms): 225 s on one H200.", "G₀W₀ on r²SCAN, in our DFT code (168 atoms): 44 s on one H200.", "effective masses by perturbation theory, in r²SCAN, TASK and HSE06, in our DFT code (168 atoms): 26 s on one H200.", "r²SCAN relaxations that test the cell's ageing, in our DFT code (167 atoms): 109 s on one H200."]}